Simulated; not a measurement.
{"formula": "YNi4Al8", "space_group": "I4/mmm", "property": "orbital make-up of the electronic states", "method": {"name": "r²SCAN, with Löwdin's projections of the states", "program": "our DFT code", "known_error": "In our tests on 61 crystals, our DFT code and VASP agreed within 0.05 eV on a centre and 1 point on a share nine times in ten, but another choice of orbitals often changes a share by 10 to 60% of itself, and typically moves a centre by 0.1 eV, or by 0.3 for an early metal's d and 0.7 for a metal's p."}, "notes": ["Our DFT code projects the states on free atoms' orbitals, made orthogonal by Löwdin's method, and our own script averages over energy, so counts and shares are approximate.", "A shell's centre is the mean energy of the middle 80% of its filled states, over all its element's atoms, and its marks are the means around their 10% and 90% points. Its count includes its share of the bonds, so a formally empty shell has one too.", "Energies are from the Fermi level, and states are counted down to −12 eV, or −17 for Y 4d and Al 3p. A shell may have gaps between its marks, so its centre is a mean and needn't be a level. Weight in a distant band can pull a mark far out, and the centre too.", "Densities of states are of both spins, and are converged to about 5%, except beside narrow peaks and in dips. Those at the Fermi level are averaged over about 0.1 eV, so beside a steep edge they take in its tail.", "The rest of the states lies in shells that aren't named, such as most elements' outer s, or in no orbital, as between the atoms. Most metals' empty p shells aren't projected on, so their neighbours' counts and shares take in part of that weight.", "The d shell of Y is wide enough to take in part of the neighbours' states, so its weight in the filled states and at the Fermi level can be too high."], "structure": {"cell": {"a": 8.539, "c": 5.051}, "sites": [["Y", "2a", 0, 0, 0], ["Ni", "8f", 0.25, 0.25, 0.25], ["Al", "8i", 0.3442, 0, 0], ["Al", "8j", 0.2774, 0.5, 0]], "relaxed_in": "r²SCAN", "starting_structure": "a calculated one from the Alexandria database"}, "values": {"filled_shells": {"Y 4d": {"electrons_per_atom": 2.5, "centre_eV": -2.75, "lower_mark_eV": -6.5, "upper_mark_eV": -0.6}, "Ni 3d": {"electrons_per_atom": 8.9, "centre_eV": -2.39, "lower_mark_eV": -3.9, "upper_mark_eV": -1.2}, "Al 3p": {"electrons_per_atom": 2.3, "centre_eV": -4.09, "lower_mark_eV": -8.3, "upper_mark_eV": -1.0}}, "states_at_the_fermi_level_per_eV_per_atom": 0.33, "mean_states_per_eV_per_atom_in_ranges_from_the_fermi_level": {"−1.5 to 0 eV": 0.57, "−0.3 to 0 eV": 0.32, "0 to 0.3 eV": 0.35, "0 to 1.5 eV": 0.28}, "shares_at_the_fermi_level_percent": {"Ni 3d": 40, "Al 3p": 34, "Y 4d": 13, "the rest": 13}, "states_at_the_fermi_level_per_eV_per_atom_of_its_element": {"Y 4d": 0.56, "Ni 3d": 0.44, "Al 3p": 0.19}}, "ground_state": {"method": "r²SCAN", "program": "our DFT code", "energy_above_hull_meV_per_atom": 6, "magnetic_order": "none"}, "notes_on_the_results": {"notes": ["Within 1.5 eV of the Fermi level the density of states, per eV and atom and averaged over about 0.1 eV, is highest (1.44) at −1.45 eV. Within 1.5 eV of the Fermi level it is lowest (0.22) at +0.90 eV."]}, "run_times": {"this_property": ["Our DFT code, r²SCAN single point with density of states (13 atoms, 8×8×8 k-mesh, 15×15×15 k-mesh for the density of states): 22 s on 16 vCPUs (AMD EPYC)."]}}